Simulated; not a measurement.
{"formula": "CrPd6Ag", "space_group": "P4/mmm", "property": "plasma frequency and Fermi velocity", "method": {"name": "r²SCAN", "program": "The DFT code and BoltzTraP2 26.3.1", "known_error": "In our tests on 28 metals, its plasma frequencies missed the measured ones by 13% in the median and were mostly too high, most of all in the magnets Fe and FeSn, at 1.7 and 2.6 times the measured."}, "notes": ["BoltzTraP2 interpolated the bands from 3919 irreducible k-points. The sums over the Fermi surface are at 300 K, without spin–orbit coupling. The plasma frequency is Drude's, unscreened. All electrons are taken to have one mean free path λ, which isn't calculated. Correlations that make electrons heavier are left out.", "These are the figures of the magnetic order that is given, and can change much with that order.", "The remaining notes are on the crystal's structure and ground state.", "r²SCAN puts the magnetic metals Cr, Fe and Co too low in energy beside many of their compounds, so one that has been made can seem unstable, most of all where that element is among its competing phases.", "r²SCAN can give a metal moments that are too large, or that the real one lacks, and can choose the wrong order."], "values": {"plasma_frequency_eV": 3.63, "rms_fermi_velocity_1e5_m_per_s": 2.62, "resistivity_times_mean_free_path_1e-16_ohm_m2": 11.6, "lowest_plasma_frequency_eV": 3.01, "highest_plasma_frequency_eV": 3.9, "resistivity_times_mean_free_path_along_best_axis_1e-16_ohm_m2": 10.7, "resistivity_times_mean_free_path_along_worst_axis_1e-16_ohm_m2": 13.9}, "structure": {"cell": {"a": 3.927, "c": 7.821}, "sites": [["Cr", "1a", 0, 0, 0], ["Pd", "1c", 0.5, 0.5, 0], ["Pd", "1d", 0.5, 0.5, 0.5], ["Pd", "4i", 0, 0.5, 0.2417], ["Ag", "1b", 0, 0, 0.5]], "relaxed_in": "r²SCAN", "starting_structure": "a calculated one from the Alexandria database"}, "ground_state": {"method": "r²SCAN", "program": "dft", "energy_above_hull_meV_per_atom": 5, "magnetic_order": "antiferromagnetic"}, "notes_on_the_results": {"notes": ["The plasma frequency is 3.90 eV in the ab plane and 3.01 along c, with a root mean square of 3.63. On their own k-mesh, these sums have 1.10 states per eV and atom at the Fermi level.", "The resistivity times λ is 10.7 × 10⁻¹⁶ Ω m² in the ab plane and 13.9 along c, with a harmonic mean of 11.6."]}, "run_times": {"this_property": ["r²SCAN single point with band energies, 37 runs (16 atoms, 392 k-points, spin-polarised): from 25 s (bands at 38 k-points) to 81 s (bands at 261 k-points) on 16 vCPUs (AMD EPYC), summing to 34 min.", "BoltzTraP2, band interpolation and Boltzmann transport, 5 runs (16 atoms): from 12 s (30 bands, 38 irreducible k-points) to 39 s (34 bands, 1,391 irreducible k-points) on 4 vCPUs (Intel Xeon), summing to 2.3 min.", "BoltzTraP2, band interpolation and Boltzmann transport (16 atoms, 34 bands, 3,919 irreducible k-points): 92 s on 32 vCPUs (AMD EPYC).", "Together these used 10 vCPU-hours."]}}